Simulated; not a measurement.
{"formula": "SiC", "crystal": "4H-SiC", "space_group": "P6_3mc", "property": "how much a point defect lowers the lattice thermal conductivity", "of": {"defect": "Hf on C's site", "site": "2b (0.3333, 0.6667, 0.4381)", "charge": 0, "unpaired_electrons": 0, "guest's_distance_from_that_site_in_r²SCAN_Å": 1.07, "masses_amu": {"Hf": 178.5, "C": 12.0}, "1e20_per_cm3_as_percent_of_the_atoms": 0.1}, "series": ["Defects on C's site in 4H-SiC, at a charge of 0, as scatterers of heat", "Hf on C's site in 4H-SiC, at each charge, as a scatterer of heat", "Hf on C's site in different crystals, at a charge of 0, as a scatterer of heat"], "method": {"programs": "VASP 6.6.1 for the forces, phono3py 4.13 for three-phonon scattering and the Boltzmann equation, FourPhonon 1.3 for four-phonon scattering, and our own scripts for the sum over the three lowest branches, isotope scattering (by Tamura's formula), relaxations, force constants and T-matrix", "steps": ["The defect's spin and starting structure were taken from a separate search of ours in VASP, among several structures. By that search's energies in r²SCAN, set against HSE06's band edges, this is its stable charge for Fermi levels from 2.38 to 3.01 eV above the valence-band top, in a gap of 3.14 eV.", "It was relaxed in r²SCAN in supercells of 72 and 256 sites, and from r²SCAN's structure in HSE06 and in PBEsol in 72, each at that method's own lattice constants. Since one k-point can distort a defect in the small supercell, r²SCAN relaxed it there with 3 symmetric ones, and the force that one alone then leaves was taken out of the other two methods' first relaxations. Its distances and stretching constants are given for the large supercell in r²SCAN, and for the small one in the other two.", "In each of those, force constants were calculated for the guest and its first neighbours, and for any far-moved or spin-bearing atoms and their neighbours, by moves of ±0.02 Å, with symmetry used for equivalent atoms. In r²SCAN's small supercell that was done for the nearest 20 atoms, out to about the second neighbours, and every method takes the outer ones' part from there. HSE06 and PBEsol take the change from the small supercell to the large one from r²SCAN. Further out, to about 8 Å, the change in the force constants comes from the defect's strain and the pure crystal's third-order constants.", "Each phonon's rate of scattering is the T-matrix's, which holds to all orders for one defect in an endless crystal (after Mingo and others, 2010). It's averaged over the defect's orientations, multiplied by the concentration, and added to the phonon's other rates. A rate that is given for a frequency is a weighted mean over the phonons within about 12% of it, each scaled to it as the fourth power (or within about 20% and as the square, for the pure crystal's). So near a sharp resonance it can be far from the rate at that very frequency. Mass and bonds interfere, so their separate parts don't add up to the whole. A resonance here is a frequency at which one scattering channel's phase shift rises through an odd multiple of π/2, where that channel scatters as strongly as it can. It may be sharp or very broad, and is counted only if the shift goes on by at least 0.1π before it falls back. The shifts are found with the crystal's spectrum smoothed over about 0.2% of its highest frequency, so a resonance that needs a sharper feature of that spectrum, such as a flat band's edge, isn't counted. In 200 tests on coarser grids of frequencies and wavevectors, 96% gave the same result within 3%. In the others the lowest resonance moved by up to 60%, or was found on only one grid.", "The pure crystal was relaxed in each method, at 0 K and with no thermal expansion. HSE06's was relaxed in r²SCAN with the hybrid's change in the forces and stress added, as found in a supercell of 72 atoms.", "Its harmonic force constants come from moving each atom by ±0.02 Å, in r²SCAN in a supercell of 256 atoms. HSE06's and PBEsol's are those, plus the method's own difference from r²SCAN in 72 atoms. Each supercell has one k-point, away from Γ, and a cutoff of 420 eV. The dipoles' long-range part has VASP's Born charges in PBEsol, and the electronic permittivity in r²SCAN from our DFT code. It's multiplied by 1.02 in HSE06 and 0.92 in PBEsol, as fitted to their distant force constants.", "Its third- and fourth-order constants were fitted to the forces in small, randomly shaken supercells, in r²SCAN and in PBEsol. HSE06 has no fit of its own. It takes r²SCAN's, with the third order multiplied by 1.03, the ratio of the two methods' cubic forces in one shaken supercell.", "The conductivity is the lattice's alone, with three-phonon, four-phonon and natural isotope scattering, and is a mean over directions unless one is named. Relaxation times were summed over a mesh of 3,703 wavevectors, except in the three lowest branches, which our own script summed over 6,000 distinct ones that crowd towards Γ. There the three- and four-phonon rates are interpolated, with the three-phonon ones near Γ calculated on meshes two and four times as fine. For longer waves than were calculated, both are taken to fall as the square of the frequency. What the full solution of the Boltzmann equation adds to the relaxation times' result was taken from a mesh of 1,125 wavevectors, and the tunnelling between branches was added."], "known_error": "This method missed our pass mark against measurements at 300 K. For 11 impurities that give few free carriers, r²SCAN's added thermal resistivity is typically off by a factor of 1.6, either way, where the mark was 1.5. The worst three are off by 2.5 to 3, and the conductivity itself typically by 22%. Of 21 pairs of their samples that differ clearly, 15 are in the right order. A twelfth impurity gave no result. The change in the force constants is cut off beyond the nearest atoms, in every method alike. Against r²SCAN's own forces for a frozen sound wave, on ten dopants, that put the bonds' part of the scattering off by about 10% in the middle of the acoustic band, and by a typical factor of 1.5 (2.7 at worst) at the lowest frequencies tested, either way. Against published calculations of 12 defects, r²SCAN's added resistivity is within 40% for nine. For three shallow dopants it's about two to four times smaller than theirs, which we haven't explained."}, "results": {"HSE06": {"mean_conductivity_at_300_K_W_per_m_K": {"pure": 454, "1e17 per cm³": 446, "1e18 per cm³": 403, "1e19 per cm³": 264, "1e20 per cm³": 94.5, "1e21 per cm³": 24.9}, "defects_per_cm3_that_lower_it_by": {"a tenth": 8.6e+17, "half": 1.6e+19}, "with_1e20_defects_per_cm3": {"fall_at_300_K_percent": 79, "added_thermal_resistivity_at_300_K_m_K_per_kW": 8.4, "conductivity_at_300_K_with_part_of_the_scattering_W_per_m_K": {"the change of mass alone": 130, "the change of the bonds alone": 165}, "other_conductivities_W_per_m_K": {"across c, at 300 K": {"pure": 482, "with_defects": 96.7}, "along c, at 300 K": {"pure": 396, "with_defects": 90.1}, "at 200 K": {"pure": 973, "with_defects": 127}, "at 400 K": {"pure": 287, "with_defects": 79.4}, "at 600 K": {"pure": 165, "with_defects": 62.5}, "with boundaries that limit free paths to 20 nm, at 300 K": {"pure": 33.0, "with_defects": 21.3}, "with boundaries that limit free paths to 100 nm, at 300 K": {"pure": 98.2, "with_defects": 38.4}, "with boundaries that limit free paths to 1000 nm, at 300 K": {"pure": 251, "with_defects": 54.4}}, "below_which_half_of_the_heat_is_carried_by_relaxation_times_at_300_K": {"frequency_THz": {"pure": 5.1}, "free_path_nm": {"pure": 820}}, "mean_scattering_rates_of_phonons_at_300_K_per_ns": {"2 THz": {"by_their_mass_alone": 3.9, "in_the_pure_crystal": 1.8}, "3 THz": {"by_their_mass_alone": 46, "in_the_pure_crystal": 6.0}, "4 THz": {"by_their_mass_alone": 610, "in_the_pure_crystal": 5.9}, "6 THz": {"by_their_mass_alone": 140, "in_the_pure_crystal": 20}, "8 THz": {"by_their_mass_alone": 65, "in_the_pure_crystal": 30}, "12 THz": {"by_their_mass_alone": 79, "in_the_pure_crystal": 91}}}, "lowest_resonance": {"frequency_THz": 3.2}, "the_guest's_neighbours": [{"to": "3 Si", "distance_Å": 2.31, "stretching_constant_eV_per_Å2": 18.9}, {"to": "3 C", "distance_Å": 2.32, "stretching_constant_eV_per_Å2": 6.4}, {"to": "1 Si", "distance_Å": 2.79, "stretching_constant_eV_per_Å2": 3.8}], "C's_neighbours_in_the_pure_crystal": [{"to": "3 Si", "distance_Å": 1.88, "stretching_constant_eV_per_Å2": 10.8}, {"to": "1 Si", "distance_Å": 1.89, "stretching_constant_eV_per_Å2": 10.1}], "principal_stiffnesses_against_moving_that_atom_alone_eV_per_Å2": {"Hf": [15.5, 38.7, 38.7], "C in the pure crystal": [25.8, 26.3, 26.3]}}, "PBEsol": {"mean_conductivity_at_300_K_W_per_m_K": {"pure": 415, "1e17 per cm³": 405, "1e18 per cm³": 355, "1e19 per cm³": 217, "1e20 per cm³": 74.3, "1e21 per cm³": 19.8}, "defects_per_cm3_that_lower_it_by": {"a tenth": 6e+17, "half": 1.1e+19}, "with_1e20_defects_per_cm3": {"fall_at_300_K_percent": 82, "added_thermal_resistivity_at_300_K_m_K_per_kW": 11, "conductivity_at_300_K_with_part_of_the_scattering_W_per_m_K": {"the change of mass alone": 121, "the change of the bonds alone": 115}, "other_conductivities_W_per_m_K": {"across c, at 300 K": {"pure": 440, "with_defects": 77.2}, "along c, at 300 K": {"pure": 363, "with_defects": 68.3}, "at 200 K": {"pure": 888, "with_defects": 97.5}, "at 400 K": {"pure": 262, "with_defects": 63.4}, "at 600 K": {"pure": 151, "with_defects": 50.8}, "with boundaries that limit free paths to 20 nm, at 300 K": {"pure": 31.6, "with_defects": 20.3}, "with boundaries that limit free paths to 100 nm, at 300 K": {"pure": 92.0, "with_defects": 35.6}, "with boundaries that limit free paths to 1000 nm, at 300 K": {"pure": 230, "with_defects": 47.2}}, "below_which_half_of_the_heat_is_carried_by_relaxation_times_at_300_K": {"frequency_THz": {"pure": 4.9}, "free_path_nm": {"pure": 850}}, "mean_scattering_rates_of_phonons_at_300_K_per_ns": {"2 THz": {"by_their_mass_alone": 4.8, "in_the_pure_crystal": 2.2}, "3 THz": {"by_their_mass_alone": 64, "in_the_pure_crystal": 6.0}, "4 THz": {"by_their_mass_alone": 730, "in_the_pure_crystal": 5.8}, "8 THz": {"by_their_mass_alone": 62, "in_the_pure_crystal": 35}, "12 THz": {"by_their_mass_alone": 88, "in_the_pure_crystal": 100}}}, "the_guest's_neighbours": [{"to": "1 C", "distance_Å": 2.27, "stretching_constant_eV_per_Å2": 7.7}, {"to": "2 Si", "distance_Å": 2.34, "stretching_constant_eV_per_Å2": 17.2}, {"to": "2 C", "distance_Å": 2.39, "stretching_constant_eV_per_Å2": 4.0}, {"to": "1 Si", "distance_Å": 2.39, "stretching_constant_eV_per_Å2": 13.7}, {"to": "1 Si", "distance_Å": 2.77, "stretching_constant_eV_per_Å2": 3.8}], "C's_neighbours_in_the_pure_crystal": [{"to": "3 Si", "distance_Å": 1.88, "stretching_constant_eV_per_Å2": 10.4}, {"to": "1 Si", "distance_Å": 1.9, "stretching_constant_eV_per_Å2": 9.7}], "principal_stiffnesses_against_moving_that_atom_alone_eV_per_Å2": {"Hf": [12.3, 30.4, 35.5], "C in the pure crystal": [23.9, 24.5, 24.5]}}}, "structure": {"host": {"cell_in_Å": {"HSE06": {"a": 3.069, "c": 10.048}, "PBEsol": {"a": 3.079, "c": 10.08}}, "sites_in_r²SCAN": [["Si", "2a", 0.0, 0.0, 0.0], ["Si", "2b", 0.3333, 0.6667, 0.25], ["C", "2a", 0.0, 0.0, 0.1874], ["C", "2b", 0.3333, 0.6667, 0.4381]], "starting_structure": "a calculated one from the Alexandria database"}, "the_guest's_place_in_r²SCAN_as_fractions_of_the_cell": [0.334, 0.667, 0.545], "nearby_atoms_in_r²SCAN_in_Å_from_the_guest_with_x_along_a_and_y_in_the_plane_of_a_and_b": [["Hf", 0.0, 0.0, 0.0], ["Si", 1.98, 1.14, -0.44], ["Si", 0.0, -2.28, -0.44], ["Si", -1.98, 1.14, -0.44], ["C", 0.0, -1.83, 1.46], ["C", -1.59, 0.91, 1.46], ["C", 1.58, 0.91, 1.46], ["Si", 1.57, -0.91, 2.09], ["Si", 0.0, 1.82, 2.09], ["Si", -1.58, -0.91, 2.09], ["Si", 0.0, 0.0, -2.78]]}, "notes": {"on all the methods": ["These values are for this defect alone, spread at random, with no clusters or precipitates. The higher concentrations may be far more than the crystal can dissolve.", "In r²SCAN the guest has moved 1.1 Å off the site of the C that it replaces, so it isn't a plain substitution, and is more like an interstitial beside a vacancy.", "Spin–orbit coupling is left out.", "In r²SCAN, the added resistivity at 1e20 per cm³ changes by 5.4% without the finest mesh of wavevectors, by relaxation times, and by 0.97% if the second neighbours' own force constants come from the strain alone.", "In the small supercell, one k-point leaves a force of up to 0.17 eV/Å in r²SCAN on the structure that was relaxed with several. So the defect feels its periodic images strongly there, and the other methods' differences from r²SCAN are less sure.", "The pure crystal's own force constants and scattering rates were calculated once beforehand, in 392 core-hours, which the runs below leave out."], "on r²SCAN": ["Left free, it lost some of the symmetry of r²SCAN's structure in the small supercell, but gained only 3 meV by that. The single k-point lacks that symmetry too and is the likely cause, so it was relaxed again with the symmetry held, and that is the structure used."], "on HSE06": ["Left free, it lost some of the symmetry of r²SCAN's structure in the small supercell, but gained under 1 meV by that. The single k-point lacks that symmetry too and is the likely cause, so it was relaxed again with the symmetry held, and that is the structure used."], "on PBEsol": ["Relaxed with one k-point, it left r²SCAN's structure. So it was relaxed again with 3 symmetric ones, from both structures. The lower result is used, or that from r²SCAN's if they lie within 3 meV. That structure still differs from r²SCAN's."]}, "run_times": ["r²SCAN relaxation in VASP, 7 runs (72 to 256 atoms): 77 to 1,696 s each on 32 vCPUs (AMD EPYC, Intel Xeon).", "r²SCAN relaxation in VASP (72 atoms): 48 s on 16 vCPUs (AMD EPYC).", "r²SCAN force constants in VASP (72 atoms): 1,571 s on 16 vCPUs (Intel Xeon).", "the change in the force constants, and the supercell's stability, 5 runs: 1 to 2 s each on 4 vCPUs (AMD EPYC, Intel Xeon).", "r²SCAN force constants in VASP, 5 runs (256 atoms): 1,492 to 2,995 s each on 32 vCPUs (AMD EPYC, Intel Xeon).", "the T-matrix, and the Boltzmann equation in phono3py, 3 runs: 263 to 393 s each on 16 vCPUs (AMD EPYC, Intel Xeon).", "the scattering's phase shifts, for any resonances, 3 runs: 68 to 98 s each on 16 vCPUs (AMD EPYC, Intel Xeon).", "HSE06 relaxation in VASP, 2 runs (72 atoms): 269 to 625 s each on 16 vCPUs (AMD EPYC).", "HSE06 force constants in VASP (72 atoms): 1,901 s on 16 vCPUs (AMD EPYC).", "PBEsol relaxation in VASP, 4 runs (72 atoms): 36 to 360 s each on 16 vCPUs (AMD EPYC, Intel Xeon).", "PBEsol force constants in VASP, 2 runs (72 atoms): 853 to 1,164 s each on 16 vCPUs (AMD EPYC).", "PBEsol relaxation in VASP, 2 runs (72 atoms): 105 to 406 s each on 32 vCPUs (AMD EPYC, Intel Xeon)."]}